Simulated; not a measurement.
{"formula": "BaMo2(PO4)3", "space_group": "R-3c", "property": "magnetic ordering temperature, exchange couplings and magnons", "method": {"name": "r²SCAN linear response, with a classical Monte Carlo", "program": "The DFT code and UppASD 6.0.2"}, "notes": ["These values belong to the calculated collinear order, which may well not be the real one, and another order would have others.", "The spins are turned slightly, with all the electrons free to relax, and the energy is mapped on E = −Σ J e·e over pairs of unit vectors, so a positive J favours parallel spins.", "The response leaves out the U with which the crystal was relaxed.", "The Curie–Weiss temperature is much rougher than an ordering temperature, and can have the wrong sign where couplings compete.", "A coupling's neighbours are the number of such pairs that an atom of its first site has, on average.", "The remaining notes are on the crystal's structure and ground state.", "r²SCAN+U can choose the wrong magnetic order, or give one to a crystal that really has none."], "caution": "Some of these results are doubtful; see the notes after them.", "structure": {"cell": {"a": 8.637, "c": 23.912}, "sites": [["Ba", "6b", 0, 0, 0], ["Mo", "12c", 0, 0, 0.1507], ["P", "18e", 0.2872, 0, 0.25], ["O", "36f", 0.0248, 0.1946, 0.9057], ["O", "36f", 0.0473, 0.2168, 0.1979]], "relaxed_in": "r²SCAN+U (U = 2.7 eV on Mo)", "starting_structure": "a measured one from the Crystallography Open Database"}, "values": {"curie_temperature_K": 93, "mean_field_temperature_K": 121, "curie_weiss_temperature_K": 121, "model_keeps_the_order": true, "magnon_bandwidth_meV": 43, "spin_wave_stiffness_meV_Å2": 91, "exchange_stiffness_pJ_per_m": 0.71, "mean_spins_with_what_they_induce_μB": {"Mo": 2.5}, "chief_couplings": [{"pair": "Mo–Mo", "distance_Å": 4.75, "neighbours": 1, "J_meV": 1.0}, {"pair": "Mo–Mo", "distance_Å": 5.04, "neighbours": 1, "J_meV": 12.4}, {"pair": "Mo–Mo", "distance_Å": 5.04, "neighbours": 2, "J_meV": 0.7}, {"pair": "Mo–Mo", "distance_Å": 5.94, "neighbours": 3, "J_meV": 3.0}, {"pair": "Mo–Mo", "distance_Å": 6.38, "neighbours": 4, "J_meV": 2.3}, {"pair": "Mo–Mo", "distance_Å": 6.38, "neighbours": 2, "J_meV": -0.4}]}, "ground_state": {"method": "r²SCAN+U", "program": "dft", "energy_above_hull_meV_per_atom": 22, "magnetic_order": "ferromagnetic", "kind_of_order_is_decided_in_this_method": false}, "notes_on_the_results": {"notes": ["An oxide or a halide without a gap is often a false metal, whose couplings can be far from the real crystal's.", "In this calculation it is a metal.", "All of one atom's couplings add up to: Mo +31.2 meV. The model fades them out between 12 and 24 Å, and each sum is of the faded ones, though the chief couplings are given whole. Pairs that the crystal's symmetry relates have different couplings in this order, which no Heisenberg model on a rigid lattice would give. One cause may be that the order strains the cell, so that the pairs' lengths differ from those listed by up to 0.06 Å. The couplings are therefore averaged for all but the magnons, and then add up to: Mo +31.2 meV.", "In the model this order is stable against every small turn, so no spiral, canting or other order lies lower.", "The magnons are from linear spin-wave theory without anisotropy. Their stiffness is the geometric mean of three principal values that run from 58 to 120 meV Å². The higher magnons would be broadened by the electrons' spin flips.", "The response is on a k-mesh of 196 points, with a smearing of 0.1 eV.", "A metal's distant couplings converge slowly. In our test on 142 metals of up to 16 atoms, by the force theorem, a k-mesh 1.5 times as fine, with the couplings faded out by 36 Å, changed the mean-field temperature by a median 1%. It changed those stiffnesses and magnon speeds that we would give as values by a median 3%, and one in ten by over 14%, and it reversed the order's stability against small turns in 9 of the metals.", "The remaining notes are on the crystal's structure and ground state.", "Its volume ends 6% larger than in the measured structure from which it began, which is beyond the usual error.", "The magnetic order is undecided, since the lowest states are too close to rank with confidence.", "In its magnetic order, a distortion strains the crystal by up to 0.7% and shifts atoms by up to 0.08 Å, which is averaged out in the structure that is given.", "The ground state's Fermi level lies about 0.2 eV below a gap of about 2.9 eV, with 2 holes between them for every 36 atoms.", "The crystal comes out as a metal with its U, which suits insulators: a U favours moments, and an order of charges or orbitals that would open a gap can be missed."]}, "run_times": {"this_property": ["r²SCAN single point (36 atoms, 36 k-points, spin-polarised, light settings): 20 s on 16 vCPUs (AMD EPYC).", "r²SCAN single point with exchange couplings (36 atoms, 196 k-points, spin-polarised): 16 min on 16 vCPUs (Intel Xeon).", "UppASD, classical Heisenberg Monte Carlo temperature scan with the model's ground state and spin waves (4 spins and 918 couplings per cell, supercells of some thousands of spins): 2.3 min on 2 vCPUs (AMD EPYC).", "Together these used 4.3 vCPU-hours."]}}